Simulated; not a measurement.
{"formula": "Pb3(PO4)2", "space_group": "C2/c", "property": "surface energy and band edges", "of": {"face": "(1 0 0)", "termination": "half a plane of Pb, with O at 1.36 Å beneath it as cut"}, "method": {"name": "r²SCAN on a slab, with HSE06 for the band edges that are marked so", "program": "dft", "known_error": "In our tests on ten faces, ionisation energies were on average 0.4 eV off in HSE06 and 0.8 in r²SCAN, and up to 1.1 and 1.7 too low (MgO), and seven faces' affinities 0.3 and 0.4 eV off on average, and up to 0.9 and 1.2; the surface energy is untested."}, "notes": ["The cut leaves half of one plane on each side, and a face that ends in a whole plane can have very different values.", "The cut breaks 7.7 Pb–O (2.43 to 2.77 Å) bonds per nm², for the two new faces together.", "The slab is bare and stoichiometric. A learned potential (PET-OMat) chose its cut and starting positions, from which r²SCAN relaxed it, with its middle held. A reconstruction may have been missed.", "The remaining notes are on the crystal's structure and ground state.", "The gap in r²SCAN is typically 20 to 30% too narrow, by our tests.", "With spin–orbit coupling a gap in r²SCAN is usually too narrow, so it needn't be nearer the real one than the gap without."], "values": {"surface_energy_J_per_m2": 0.28, "ionisation_energy_eV": 5.64, "electron_affinity_eV": 1.78, "ionisation_energy_hse06_eV": 6.13, "electron_affinity_hse06_eV": 1.49, "gap_at_face_eV": 3.86, "tensile_surface_stress_averaged_over_directions_N_per_m": 0.2, "outer_atoms_move_out_from_slab_middle_A": {"Pb": -0.44}}, "structure": {"cell": {"a": 11.008, "b": 8.802, "c": 8.897, "beta": 113.11}, "sites": [["Pb", "4e", 0, 0.0869, 0.25], ["Pb", "8f", 0.1474, 0.4538, 0.9389], ["P", "8f", 0.2133, 0.2017, 0.6994], ["O", "8f", 0.134, 0.3022, 0.2374], ["O", "8f", 0.1589, 0.0817, 0.5612], ["O", "8f", 0.1579, 0.3609, 0.6429], ["O", "8f", 0.1734, 0.157, 0.8429]], "relaxed_in": "r²SCAN", "starting_structure": "a measured one from the Crystallography Open Database", "slab": {"atoms": 104, "thickness_A": 20.2, "surface_cell": {"a": 8.8, "b": 8.9, "gamma": 90.0}}}, "ground_state": {"method": "r²SCAN", "program": "dft", "energy_above_hull_meV_per_atom": 0, "magnetic_order": "none"}, "notes_on_the_results": {"notes": ["The values leave out spin–orbit coupling, which takes the crystal's gap from 3.86 to 3.57 eV, and can move both band edges."]}, "run_times": {"this_property": ["The learned potential PET-OMat, first guess at the structure, which DFT may not use (26 atoms): 9 s on 4 vCPUs (AMD EPYC).", "The learned potential PET-OMat, screening and relaxations of candidate slabs, 3 runs (at most 128 atoms): from 2.4 min (1 face) to 11 min (13 faces) on 16 vCPUs, summing to 16 min.", "r²SCAN relaxation in a fixed cell, 3 runs (cell with vacuum): from 39 s (78 atoms, 4 k-points, 7 steps) to 80 s (104 atoms, 4 k-points, 7 steps) on 16 vCPUs (Intel Xeon), summing to 3.1 min.", "r²SCAN relaxation in a fixed cell, 2 runs (52 atoms, cell with vacuum): 3.6 min (9 k-points, 12 steps) and 7.6 min (6 k-points, 7 steps) on 4 vCPUs.", "r²SCAN single point, 6 runs (cell with vacuum): from 22 s (52 atoms, 4 k-points) to 75 s (104 atoms, 9 k-points) on 16 vCPUs (Intel Xeon), summing to 4.2 min.", "r²SCAN single point, 4 runs: from 18 s (26 atoms, 45 k-points) to 70 s (52 atoms, 9 k-points, cell with vacuum) on 4 vCPUs, summing to 2.1 min.", "r²SCAN single point with band energies, 2 runs (9 k-points, cell with vacuum): 1.8 min (78 atoms, bands at 17 k-points) and 2.5 min (104 atoms, bands at 20 k-points) on 16 vCPUs (Intel Xeon).", "r²SCAN single point with band energies (26 atoms, 18 k-points, bands at 1 k-point): 19 s on 4 vCPUs (Intel Xeon).", "HSE06 single point with band energies (26 atoms, 18 k-points, bands at 1 k-point): 24 s on 16 vCPUs (Intel Xeon).", "HSE06 single point, 2 runs (4 k-points, cell with vacuum): 75 s (52 atoms) and 3.0 min (78 atoms) on 16 vCPUs (Intel Xeon).", "Together these used 9.7 vCPU-hours.", "These runs were for 3 cuts of its faces together."]}}